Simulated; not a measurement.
{"formula": "ZrTe3", "space_group": "P2_1/m", "property": "electron–phonon coupling and superconductivity", "method": {"name": "An attempt at harmonic phonons and their coupling to the electrons by linear response in r²SCAN, without spin–orbit coupling", "program": "dft", "known_error": "In our tests, several metals that have been made had an imaginary phonon in PBEsol, and of the 48 that didn't, three had one in r²SCAN."}, "notes": ["The second relaxation and the linear response have no dispersion forces."], "values": {"electron_phonon_coupling_lambda": null, "superconducting_temperature_K": null}, "structure": {"cell": {"a": 5.902, "b": 3.944, "c": 10.241, "beta": 97.89}, "sites": [["Zr", "2e", 0.2104, 0.25, 0.3332], ["Te", "2e", 0.0706, 0.25, 0.83], ["Te", "2e", 0.5941, 0.25, 0.8366], ["Te", "2e", 0.7365, 0.25, 0.4466]], "relaxed_in": "r²SCAN+rVV10", "starting_structure": "a measured one from the Crystallography Open Database"}, "ground_state": {"method": "r²SCAN+rVV10", "program": "dft", "energy_above_hull_meV_per_atom": 0, "magnetic_order": "none"}, "notes_on_the_results": {"notes": ["No value is given. Its phonons are real at the calculated wavevectors but come out imaginary between them, as they do in a crystal that is nearly unstable, or on a mesh that is too coarse. One such is 1.2i meV, at q = (0, 0, 0.5) in the reciprocal axes of the cell that is given, which may be a real instability or the interpolation's fault. There were 4 runs, in which the phonons' mesh, the k-points and the Fermi surface's mesh stood for supercells of the following widths. At 11, 34 and 91 Å, some phonons came out imaginary between the calculated wavevectors. At 13, 38 and 102 Å, the same happened. At 15, 30 and 120 Å, the same happened. At 17, 35 and 105 Å, the same happened. No larger mesh was tried, by our limits on a calculation's memory and time. For the linear response, the crystal was first relaxed again in r²SCAN, where its volume is 4.1% larger."]}, "run_times": {"this_property": ["r²SCAN single point (8 atoms, 40 k-points): 10 s on 4 vCPUs (AMD EPYC).", "r²SCAN relaxation, 2 runs (8 atoms): 12 s (168 k-points, 6 steps) and 23 s (360 k-points, 5 steps) on 16 vCPUs (AMD EPYC).", "r²SCAN DFPT electron–phonon coupling with its ground state, Boltzmann resistivity and Eliashberg equations, stopped early after an imaginary phonon, 4 runs (8 atoms): from 44 min (162 k-points, 6-point q-mesh) to 2.6 h (144 k-points, 18-point q-mesh) on 60 vCPUs (Intel Xeon), summing to 5.7 h.", "Together these used 344 vCPU-hours."]}}